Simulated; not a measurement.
{"formula": "Mg5Sn2", "space_group": "Ibam", "property": "orbital make-up of the electronic states", "method": {"name": "r²SCAN, with Löwdin's projections of the states", "program": "our DFT code", "known_error": "In our tests on 61 crystals, our DFT code and VASP agreed within 0.05 eV on a centre and 1 point on a share nine times in ten, but another choice of orbitals often changes a share by 10 to 60% of itself, and typically moves a centre by 0.1 eV, or by 0.3 for an early metal's d and 0.7 for a metal's p."}, "notes": ["Our DFT code projects the states on free atoms' orbitals, made orthogonal by Löwdin's method, and our own script averages over energy, so counts and shares are approximate.", "A shell's centre is the mean energy of the middle 80% of its filled states, over all its element's atoms, and its marks are the means around their 10% and 90% points. Its count includes its share of the bonds, so a formally empty shell has one too.", "Energies are from the Fermi level, and states are counted down to −17 eV. A shell may have gaps between its marks, so its centre is a mean and needn't be a level. Weight in a distant band can pull a mark far out, and the centre too.", "Densities of states are of both spins, and are converged to about 5%, except beside narrow peaks and in dips. Those at the Fermi level are averaged over about 0.1 eV, so beside a steep edge they take in its tail.", "These states are calculated without spin–orbit coupling, which would split Sn 5p."], "caution": "Some of these results are doubtful; see the notes after them.", "values": {"filled_shells": {"Sn 5s": {"electrons_per_atom": 1.8, "centre_eV": -8.0, "lower_mark_eV": -9.2, "upper_mark_eV": -3.7}, "Sn 5p": {"electrons_per_atom": 4.3, "centre_eV": -3.06, "lower_mark_eV": -5.2, "upper_mark_eV": -1.3}}, "states_at_the_fermi_level_per_eV_per_atom": 0.36, "mean_states_per_eV_per_atom_in_ranges_from_the_fermi_level": {"−1.5 to 0 eV": 0.28, "−0.3 to 0 eV": 0.34, "0 to 0.3 eV": 0.41, "0 to 1.5 eV": 0.43}, "shares_at_the_fermi_level_percent": {"Sn 5p": 19, "Sn 5s": 5, "the rest": 77}, "states_at_the_fermi_level_per_eV_per_atom_of_its_element": {"Sn 5s": 0.061, "Sn 5p": 0.23}}, "structure": {"cell": {"a": 7.305, "b": 14.08, "c": 6.277}, "sites": [["Mg", "4a", 0, 0, 0.25], ["Mg", "8g", 0, 0.229, 0.25], ["Mg", "8j", 0.1716, 0.4091, 0], ["Sn", "8j", 0.227, 0.6227, 0]], "relaxed_in": "r²SCAN", "starting_structure": "a calculated one, made by putting other elements into a structure from the Materials Project or the Crystallography Open Database and relaxing it with the learned potential PET-OMat"}, "ground_state": {"method": "r²SCAN", "program": "our DFT code", "energy_above_hull_meV_per_atom": 85, "magnetic_order": "none"}, "notes_on_the_results": {"notes": ["Within 1.5 eV of the Fermi level the density of states, per eV and atom and averaged over about 0.1 eV, is highest (0.50) at +1.05 eV. Within 1.5 eV of the Fermi level it is lowest (0.20) at −0.55 eV.", "The rest of the states lies in shells that aren't named, such as most elements' outer s, or in no orbital, as between the atoms. At the Fermi level it is so large that the named shells are a poor description. Most metals' empty p shells aren't projected on, so their neighbours' counts and shares take in part of that weight."]}, "run_times": {"this_property": ["Our DFT code, r²SCAN single point with density of states (14 atoms, 6×6×6 k-mesh, 12×12×12 k-mesh for the density of states): 50 s on 16 vCPUs (AMD EPYC)."]}}